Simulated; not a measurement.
{"formula": "SrCuMg30O32", "space_group": "P4/mmm", "property": "relaxed structure and formation energy", "method": {"name": "r²SCAN+U (U = 3 eV on Cu)", "program": "dft", "known_error": "On oxides, oxysalts and halides of mono- and divalent Cu in our tests, each left out of the fit of its elements' energies, it missed measured formation enthalpies by 0.02 eV per atom on average. Its competing phases and elements may have used any of our builds. Put on one zero, their energies agreed within 0.13 meV per atom in nine of ten, but about one magnetic run in fifty ended in another state."}, "notes": ["A learned potential took the relaxation's first steps, and DFT finished it. No distortion of lower symmetry was looked for, except any that an order of spins or orbitals brings, so the crystal may be unstable against one.", "The hull is built from a list of measured and predicted phases of these elements, in the same method. Most of those were relaxed by a learned potential and then loosely by DFT, which in a few left the potential's cell as it was.", "The energies of the metals with a U, and of O₂, F₂ and Cl₂, each have a shift that is fitted to measured formation enthalpies.", "A label such as Mg1 counts that element's sites, in the structure's order.", "The formation energy is relative to fcc Sr (ferromagnetic in r²SCAN, unlike the real metal; the moments lower that metal by about 8 meV per Sr atom), Cu's fitted energy, hcp Mg and O₂'s fitted energy.", "Our list of phases has no other structure of this formula, so none was compared.", "The relaxed crystal is itself among the listed phases, one from the Materials Project.", "In our tests on ten oxides and oxychlorides of divalent Cu, the gap in r²SCAN with a U missed measured ones by 0.4 eV on average, and was from 1.0 too narrow to 0.4 too wide.", "r²SCAN+U can choose the wrong magnetic order, or give one to a crystal that really has none."], "caution": "Some of these results are doubtful; see the notes after them.", "values": {"formation_energy_eV_per_atom": -2.934, "energy_above_hull_meV_per_atom": 47, "band_gap_eV": 2.43, "density_g_per_cm3": 3.77, "volume_Å3_per_atom": 9.58, "magnetic_order": "antiferromagnetic", "kind_of_order_is_decided_in_this_method": true, "net_moment_μB_per_formula_unit": 0.0, "dimensions_of_bonding": 3, "is_polar": false, "nearest_neighbours_Å": {"Cu–O": 1.91, "Mg–O": 1.96, "Sr–O": 2.3}, "neighbours": {"Sr": "6 O (4 at 2.30 and 2 at 2.32 Å) [SrO₆ octahedron]", "Cu": "6 O (2 at 1.91 and 4 at 2.22 Å, the nearest two 180° apart) [CuO₆ octahedron, uneven bonds]", "Mg1, Mg2 and Mg3": "6 O at 2.04 to 2.14 Å [MgO₆ octahedron]", "Mg4": "6 O (2 at 1.96, 2 at 2.13 and 2 at 2.16 Å) [MgO₆ octahedron, uneven bonds]", "Mg5, Mg6, Mg7 and Mg8": "6 O at 2.06 to 2.19 Å [MgO₆ octahedron, angles 86 to 97°]", "O1": "1 Cu at 1.91 Å, 4 Mg at 2.19 Å and 1 Sr at 2.32 Å", "O2, O3, O6, O7 and O8": "6 Mg at 2.08 to 2.16 Å", "O4": "5 Mg (1 at 1.96, 2 at 2.17 and 2 at 2.18 Å) and 1 Sr at 2.30 Å", "O5": "5 Mg (1 at 2.04, 2 at 2.06 and 2 at 2.13 Å) and 1 Cu at 2.22 Å"}, "shortest_distances_of_other_pairs_Å": {"Mg–Mg": 2.92, "Cu–Mg": 3.0, "Sr–Mg": 3.07}, "lowest_mixture_of_other_formulas": [{"formula": "MgO", "space_group": "Fm-3m", "share_of_atoms": 0.938, "formation_energy_eV_per_atom": -3.047, "structure_is_from": "the Materials Project"}, {"formula": "SrCuO2", "space_group": "Cmcm", "share_of_atoms": 0.062, "formation_energy_eV_per_atom": -1.993, "structure_is_from": "the Materials Project"}], "energy_above_that_mixture_meV_per_atom": 47}, "structure": {"cell": {"a": 8.52, "c": 8.446}, "sites": [["Sr", "1a", 0, 0, 0], ["Cu", "1b", 0, 0, 0.5], ["Mg", "1c", 0.5, 0.5, 0], ["Mg", "1d", 0.5, 0.5, 0.5], ["Mg", "2e", 0, 0.5, 0.5], ["Mg", "2f", 0, 0.5, 0], ["Mg", "4j", 0.2552, 0.2552, 0], ["Mg", "4k", 0.2498, 0.2498, 0.5], ["Mg", "8s", 0.2565, 0, 0.256], ["Mg", "8t", 0.2507, 0.5, 0.2508], ["O", "2g", 0, 0, 0.2741], ["O", "2h", 0.5, 0.5, 0.2506], ["O", "4i", 0, 0.5, 0.2525], ["O", "4l", 0.2698, 0, 0], ["O", "4m", 0.2601, 0, 0.5], ["O", "4n", 0.2538, 0.5, 0], ["O", "4o", 0.2517, 0.5, 0.5], ["O", "8r", 0.2494, 0.2494, 0.2498]], "relaxed_in": "r²SCAN+U (U = 3 eV on Cu)", "before_relaxation": {"source": "a calculated one from the Materials Project", "space_group": "P4/mmm", "cell": {"a": 8.628, "c": 8.533}, "sites": [["Sr", "1a", 0, 0, 0], ["Cu", "1b", 0, 0, 0.5], ["Mg", "1c", 0.5, 0.5, 0], ["Mg", "1d", 0.5, 0.5, 0.5], ["Mg", "2e", 0, 0.5, 0.5], ["Mg", "2f", 0, 0.5, 0], ["Mg", "4j", 0.255, 0.255, 0], ["Mg", "4k", 0.2495, 0.2495, 0.5], ["Mg", "8s", 0.2564, 0, 0.2561], ["Mg", "8t", 0.2505, 0.5, 0.2508], ["O", "2g", 0, 0, 0.2739], ["O", "2h", 0.5, 0.5, 0.2505], ["O", "4i", 0, 0.5, 0.2524], ["O", "4l", 0.2693, 0, 0], ["O", "4m", 0.261, 0, 0.5], ["O", "4n", 0.2536, 0.5, 0], ["O", "4o", 0.2516, 0.5, 0.5], ["O", "8r", 0.249, 0.249, 0.2496]]}}, "notes_on_the_results": {"notes": ["Through its 6 O, Sr shares edges with 12 Mg, and corners with 2 Cu and 4 Mg. Through its 6 O, Cu shares edges with 12 Mg, and corners with 2 Sr and 4 Mg. Through its 6 O, each Mg shares edges with 0 to 1 Sr, 0 to 1 Cu and 10 to 12 Mg, and corners with 0 to 2 Sr, 0 to 2 Cu and 4 to 6 Mg (Mg–O–Mg 172 to 180°).", "Occupations of the d shells' natural orbitals, out of 1 for each spin, with U = 3 eV on Cu: Cu, majority 1.00 × 4, 0.99 and minority 1.00 × 4, 0.33.", "The electrons with a U may settle in several states, and this is the lowest that a search found in this cell.", "Whether the band gap is direct is left open, since the calculated cell, of 128 atoms, is nearly 64 copies of a smaller one, whose bands it folds together."]}, "run_times": {"relaxation_and_ground_state": ["The learned potential PET-MAD, first guess at the structure, which DFT may not use (64 atoms): 11 s on 4 vCPUs (Intel Xeon).", "r²SCAN+U single point, 7 runs: from 19 s (64 atoms, 3×3×3 k-mesh, light settings) to 3.4 min (128 atoms, 8 k-points, spin-polarised, light settings) on 4 vCPUs (Intel Xeon), summing to 9.7 min.", "r²SCAN+U single point, 6 runs (spin-polarised): from 24 s (128 atoms, 2×2×2 k-mesh, light settings) to 2.1 min (128 atoms, 54 k-points) on 16 vCPUs, summing to 5.9 min.", "r²SCAN+U single point, 2 runs (spin-polarised): 4 s (128 atoms, 8 k-points, light settings) and 4 s (64 atoms, 72 k-points) on one H100 GPU.", "r²SCAN+U search for the lowest filling of the orbitals, 2 runs (spin-polarised, light settings): 42 s (64 atoms, 4 k-points) and 2.5 min (128 atoms, 2 k-points) on 4 vCPUs (Intel Xeon 6975P-C).", "r²SCAN+U relaxation (64 atoms, 3×3×3 k-mesh, spin-polarised, 6 steps): 85 s on 4 vCPUs (Intel Xeon 6975P-C).", "r²SCAN+U single point with band energies, 2 runs (128 atoms, 54 k-points, spin-polarised): 2.7 min (bands at 19 k-points) and 2.9 min (bands at 25 k-points) on 16 vCPUs (AMD EPYC).", "Together these used 4.0 vCPU-hours and 8 s of an H100."]}}